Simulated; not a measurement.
{"formula": "Ca3Ga3Al", "space_group": "C2/m", "property": "plasma frequency and Fermi velocity", "method": {"name": "r²SCAN", "program": "The DFT code and BoltzTraP2 26.3.1", "known_error": "In our tests on 28 metals, its plasma frequencies missed the measured ones by 13% in the median and were mostly too high, most of all in the magnets Fe and FeSn, at 1.7 and 2.6 times the measured."}, "notes": ["BoltzTraP2 interpolated the bands from 507 irreducible k-points. The sums over the Fermi surface are at 300 K, without spin–orbit coupling. The plasma frequency is Drude's, unscreened. All electrons are taken to have one mean free path λ, which isn't calculated. Correlations that make electrons heavier are left out."], "structure": {"cell": {"a": 11.102, "b": 4.445, "c": 14.686, "beta": 110.79}, "sites": [["Ca", "4i", 0.0261, 0, 0.3797], ["Ca", "4i", 0.1065, 0, 0.9228], ["Ca", "4i", 0.2437, 0, 0.2262], ["Ga", "4i", 0.372, 0, 0.4593], ["Ga", "4i", 0.3981, 0, 0.9241], ["Ga", "4i", 0.4574, 0, 0.7683], ["Al", "4i", 0.2599, 0, 0.599]], "relaxed_in": "r²SCAN", "starting_structure": "a calculated one from the Alexandria database"}, "values": {"plasma_frequency_eV": 2.74, "rms_fermi_velocity_1e5_m_per_s": 3.8, "resistivity_times_mean_free_path_1e-16_ohm_m2": 26.3, "lowest_plasma_frequency_eV": 2.12, "highest_plasma_frequency_eV": 3.5, "resistivity_times_mean_free_path_along_best_axis_1e-16_ohm_m2": 17.1, "resistivity_times_mean_free_path_along_worst_axis_1e-16_ohm_m2": 42.9}, "ground_state": {"method": "r²SCAN", "program": "dft", "energy_above_hull_meV_per_atom": 4, "magnetic_order": "none"}, "notes_on_the_results": {"notes": ["The plasma frequency is 3.50 eV along b, 2.41 at 15° from [10−1] and 2.12 at 2° from [101], with a root mean square of 2.74. On their own k-mesh, these sums have 0.48 states per eV and atom at the Fermi level.", "The resistivity times λ is 17.1 × 10⁻¹⁶ Ω m² along b, 31.2 at 14° from a and 42.9 at 14° from the normal to the ab plane, with a harmonic mean of 26.3."]}, "run_times": {"this_property": ["r²SCAN single point with band energies, 5 runs (14 atoms, 144 k-points): from 16 s (bands at 82 k-points) to 42 s (bands at 320 k-points) on 16 vCPUs (AMD EPYC), summing to 2.5 min.", "BoltzTraP2, band interpolation and Boltzmann transport, 3 runs (14 atoms, 8 bands): from 2 s (82 irreducible k-points) to 3 s (507 irreducible k-points) on 4 vCPUs (AMD EPYC), summing to 7 s.", "Together these used 41 vCPU-minutes."]}}